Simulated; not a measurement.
{"material": "amorphous SiO₂/largely crystalline HfO₂ with an oxide layer of 50% Gd and 50% Ta", "family": "dipole layers between amorphous silica and largely crystalline hafnia", "design": {"dopant": "Gd", "codopant": "Ta", "share": 50}, "added_cations_1e14_per_cm2": {"Gd": 3.63, "Ta": 3.63}, "method": "Learned potentials made this structure. NEP89 quenched the two films, and PET-MAD relaxed them, and then, with every mass set to 25 u, melted the middle of the stack at 5000 K, held it at 3200 K for 4.5 ps, cooled it to 1400 K in 9 ps and then to 100 K, and relaxed it. r²SCAN in VASP at 420 eV (PAW, Γ point, dipole correction) then relaxed it for up to 12 steps, towards 0.12 eV/Å. Atoms tagged 0 stayed where the potentials put them, and those tagged 2 moved as one body. A threshold shift is the vacuum step of a blank, which is the same stack with a layer of HfO₂, less this stack's. The learned potential is poor for open 4f shells, so it melted Y in place of Gd, and only the DFT relaxation tells the two apart. There Gd is trivalent, with its 4f electrons held in the core, so their levels are left out of the gap. Our DFT code has no PAW file of Eu, Gd or Yb with 4f in the core, so VASP calculated these cells. The undoped ones are our DFT code's.", "check_against_measurements": "This method missed its check: for six elements, differences between mean shifts were 0.32 V off, where 0.25 was allowed and predicting no change gives 0.44. That supports a large change's direction, and not its size. The other quantities are unchecked. Measured with Gd alone, in other stacks: about −0.35 V from a cap of unknown dose, though +0.11 V without the gate's silicon overlayer (Caraveo-Frescas et al., Applied Physics Letters, 2012).", "limits": "There is no silicon channel, gate metal or fixed charge, and the layer was put at the interface by hand. The potentials have no explicit long-range electrostatics. PET-MAD's energies favour large dipoles more than r²SCAN's do, so it probably exaggerates differences between layers. The slab's free faces can set its gap. The melt's height is fixed by an assumed volume for each oxide, which the added thickness mostly repeats.", "note": "This is one small glass. Its step scatters from glass to glass by 0.6 to 1.2 V, depending on the layer, so only the mean of many is a prediction. A state's shares are of its weight inside VASP's PAW spheres, and another division would give other shares.", "zero_of_the_shifts": "The blank only adds HfO₂ to HfO₂, which should shift nothing, yet its vacuum step lies 0.26 ± 0.05 V from that of the stack with no layer, for an unknown cause. So the zero of these shifts is unsure by about that much, and those from the blank were mostly more negative than the measured ones. This layer's mean shift is negative from the blank and positive from the stack with no layer, so the calculation doesn't show which way it moves a threshold.", "threshold_shift_of_all_cells_V": {"mean": -0.164, "standard_error": 0.07, "cells": 128, "mean_from_the_stack_with_no_layer": 0.1}, "r2SCAN": {"vacuum_step_hafnia_less_silica_eV": -1.388, "slab_gap_eV": 4.356, "highest_filled_state_shares": {"O": 0.91, "Si": 0.0, "Hf": 0.05, "Ta": 0.01, "Gd": 0.03}, "lowest_empty_state_shares": {"O": 0.14, "Si": 0.01, "Hf": 0.06, "Ta": 0.77, "Gd": 0.02}, "threshold_shift_V": 0.286, "largest_force_left_eV_per_angstrom": 0.502, "dopants": {"Gd": {"effective_coordination_number": 6.05, "oxygen_bond_angstrom": 2.324, "share_of_its_oxygens_on_Si": 0.16, "share_of_its_oxygens_on_Hf": 0.63}, "Ta": {"effective_coordination_number": 4.54, "oxygen_bond_angstrom": 1.893, "share_of_its_oxygens_on_Si": 0.41, "share_of_its_oxygens_on_Hf": 0.24}}, "Si_O_Si_bridges": 44, "oxygens_on_one_Si": 8, "O_O_bonds": 0}, "structure_from_the_learned_potentials": {"cell_angstrom": [10.5, 10.5, 30.0], "elements": "O Si O Si O O Si Si O Si O Si O O O O Si O O O O Si Si O O O Si O O O O O Si O O O O Si O O O O Si O O Si Si Si O O O Si O O Si O O O O O O Si Si O O O O O Si Si Si Si O O O O O Hf O Hf O Hf O O O O Hf O O O Hf O O O Hf Hf O O O O O Hf O O O Hf O O O O O Hf Hf Hf Hf Hf Hf O O Hf O O O O Hf Hf O Hf O O Hf O Hf O O O O Hf Hf Hf O O O O O Ta Gd O O O O O O O Gd Ta O Gd Gd O Ta O O O O O O Ta", "tags": "110001111000001110101000011001101010100010010100000011001001111111111100121211121111221212211211111221221222122112122122212212122222111122121211111111111111111111111111", "positions_angstrom": [[1.911, 5.983, 15.915], [5.803, 0.871, 13.324], [5.775, 4.204, 5.753], [0.482, 7.724, 6.396], [7.397, 4.171, 7.763], [2.8, 3.506, 10.083], [5.843, 0.883, 10.245], [3.732, 9.33, 12.935], [5.572, 8.831, 16.775], [7.151, 4.893, 6.316], [1.87, 5.605, 8.632], [2.647, 4.184, 8.642], [4.549, 8.046, 6.654], [10.038, 4.964, 7.628], [6.639, 2.21, 9.73], [6.674, 5.104, 10.644], [6.419, 6.602, 10.005], [0.224, 9.252, 5.852], [7.685, 7.611, 9.832], [6.677, 8.81, 7.767], [5.689, 1.306, 11.794], [1.114, 0.074, 6.305], [10.056, 5.0, 5.997], [2.691, 8.866, 8.557], [0.391, 0.531, 7.673], [1.594, 5.007, 11.802], [2.881, 4.048, 11.592], [0.072, 7.45, 7.972], [1.223, 1.496, 5.523], [10.173, 5.759, 10.109], [3.416, 8.164, 13.961], [8.544, 4.627, 5.492], [3.126, 9.847, 9.911], [0.797, 4.043, 5.516], [2.973, 2.806, 12.585], [3.434, 2.932, 5.808], [6.852, 10.117, 10.116], [5.918, 7.465, 7.285], [4.088, 4.281, 7.907], [10.306, 6.548, 5.514], [10.481, 9.865, 11.936], [8.363, 1.619, 7.858], [0.286, 5.98, 8.652], [9.666, 4.099, 12.175], [2.669, 10.062, 6.358], [10.408, 3.016, 13.147], [9.507, 0.617, 8.48], [7.537, 9.067, 9.113], [5.611, 6.534, 8.578], [2.092, 7.518, 6.344], [8.942, 9.605, 8.585], [4.738, 3.371, 6.71], [5.305, 9.791, 13.373], [9.886, 1.11, 9.988], [7.131, 2.637, 8.247], [1.788, 3.089, 7.77], [0.59, 1.919, 12.153], [5.706, 2.26, 7.481], [6.842, 6.506, 6.348], [6.192, 5.12, 13.374], [4.415, 0.352, 9.611], [0.488, 0.675, 11.1], [5.665, 5.5, 11.92], [5.585, 7.061, 11.362], [4.184, 4.929, 11.771], [3.514, 9.058, 11.312], [5.988, 6.524, 15.611], [1.845, 0.28, 10.298], [3.172, 1.713, 13.761], [0.027, 5.37, 11.634], [1.808, 2.898, 6.132], [3.081, 8.616, 6.992], [4.756, 1.775, 14.161], [1.953, 9.009, 24.504], [8.925, 0.64, 20.579], [5.453, 9.007, 24.5], [5.414, 7.946, 20.476], [0.09, 6.948, 20.359], [8.527, 8.277, 16.492], [3.704, 2.609, 24.066], [2.212, 2.557, 20.19], [3.67, 1.181, 20.394], [8.961, 8.112, 20.688], [1.889, 5.453, 20.869], [3.706, 4.079, 22.675], [7.205, 4.077, 22.684], [5.614, 4.279, 19.137], [1.962, 6.566, 24.448], [2.374, 2.181, 15.056], [0.203, 4.082, 22.687], [7.202, 2.605, 24.07], [1.923, 0.104, 20.866], [5.436, 0.134, 20.87], [8.952, 6.565, 24.455], [3.7, 6.734, 20.301], [0.348, 1.413, 20.311], [3.803, 7.818, 18.521], [5.112, 2.518, 19.922], [8.87, 5.703, 16.934], [1.957, 3.757, 24.496], [7.207, 1.352, 22.484], [5.379, 9.232, 18.818], [3.711, 6.607, 22.49], [0.195, 1.356, 22.489], [7.176, 0.862, 14.137], [5.456, 5.196, 22.972], [0.201, 9.327, 22.69], [7.206, 6.605, 22.493], [8.972, 5.506, 20.725], [3.702, 9.327, 22.683], [8.951, 3.756, 24.504], [8.994, 4.411, 18.61], [1.756, 4.237, 19.204], [3.704, 7.858, 24.077], [1.902, 9.24, 18.753], [0.203, 7.86, 24.083], [8.953, 5.197, 22.98], [9.036, 3.021, 17.04], [5.454, 1.313, 24.436], [7.203, 7.857, 24.08], [3.702, 1.352, 22.484], [0.454, 0.268, 18.693], [7.205, 9.324, 22.686], [5.454, 6.563, 24.45], [7.288, 6.881, 17.141], [0.202, 2.609, 24.074], [10.375, 3.191, 19.524], [5.454, 10.441, 22.967], [0.205, 6.608, 22.498], [8.951, 9.008, 24.508], [1.952, 10.444, 22.973], [5.45, 3.755, 24.497], [7.317, 6.997, 20.479], [1.963, 7.919, 20.336], [8.32, 0.376, 16.416], [0.282, 5.619, 18.729], [1.951, 1.317, 24.441], [8.951, 10.444, 22.974], [7.014, 1.447, 20.292], [1.956, 5.198, 22.974], [3.659, 10.461, 18.792], [8.949, 1.314, 24.447], [0.024, 8.19, 18.616], [5.499, 5.42, 20.841], [3.873, 4.477, 14.955], [8.354, 2.068, 15.624], [7.084, 9.405, 15.179], [0.192, 8.43, 14.682], [3.668, 5.072, 19.015], [6.959, 3.25, 15.193], [6.858, 0.266, 18.74], [8.144, 8.595, 13.45], [0.722, 3.996, 14.184], [2.864, 0.211, 13.225], [8.887, 9.758, 18.414], [2.067, 4.093, 15.535], [7.486, 3.211, 19.429], [0.145, 7.232, 16.588], [3.608, 7.64, 16.051], [1.787, 3.599, 17.279], [9.904, 8.451, 13.08], [1.922, 8.673, 16.873], [9.531, 2.136, 14.172], [7.229, 8.179, 18.743], [10.185, 6.702, 12.463], [5.654, 4.418, 17.128], [7.191, 5.687, 18.856], [5.704, 4.659, 15.222]]}, "structure_after_r2SCAN": {"cell_angstrom": [10.5, 10.5, 30.0], "elements": "O Si O Si O O Si Si O Si O Si O O O O Si O O O O Si Si O O O Si O O O O O Si O O O O Si O O O O Si O O Si Si Si O O O Si O O Si O O O O O O Si Si O O O O O Si Si Si Si O O O O O Hf O Hf O Hf O O O O Hf O O O Hf O O O Hf Hf O O O O O Hf O O O Hf O O O O O Hf Hf Hf Hf Hf Hf O O Hf O O O O Hf Hf O Hf O O Hf O Hf O O O O Hf Hf Hf O O O O O Ta Gd O O O O O O O Gd Ta O Gd Gd O Ta O O O O O O Ta", "tags": "110001111000001110101000011001101010100010010100000011001001111111111100121211121111221212211211111221221222122112122122212212122222111122121211111111111111111111111111", "positions_angstrom": [[1.618, 5.838, 15.838], [5.624, 0.76, 13.287], [5.775, 4.204, 5.753], [0.482, 7.724, 6.396], [7.397, 4.171, 7.763], [2.764, 3.494, 10.075], [5.797, 0.864, 10.225], [3.543, 9.229, 12.881], [5.248, 8.558, 16.752], [7.151, 4.893, 6.316], [1.87, 5.605, 8.632], [2.647, 4.184, 8.642], [4.549, 8.046, 6.654], [10.038, 4.964, 7.628], [6.608, 2.19, 9.72], [6.642, 5.038, 10.575], [6.417, 6.575, 10.009], [0.224, 9.252, 5.852], [7.671, 7.604, 9.836], [6.677, 8.81, 7.767], [5.612, 1.258, 11.774], [1.114, 0.074, 6.305], [10.056, 5.0, 5.997], [2.691, 8.866, 8.557], [0.391, 0.531, 7.673], [1.523, 4.974, 11.816], [2.805, 4.015, 11.592], [0.072, 7.45, 7.972], [1.223, 1.496, 5.523], [10.157, 5.753, 10.098], [3.18, 8.058, 13.882], [8.544, 4.627, 5.492], [3.065, 9.831, 9.901], [0.797, 4.043, 5.516], [2.826, 2.746, 12.548], [3.434, 2.932, 5.808], [6.814, 10.105, 10.095], [5.918, 7.465, 7.285], [4.088, 4.281, 7.907], [10.306, 6.548, 5.514], [10.381, 9.701, 11.828], [8.363, 1.619, 7.858], [0.286, 5.98, 8.652], [9.599, 3.946, 12.016], [2.669, 10.062, 6.358], [10.188, 2.884, 13.109], [9.507, 0.617, 8.48], [7.537, 9.067, 9.113], [5.611, 6.534, 8.578], [2.092, 7.518, 6.344], [8.942, 9.605, 8.585], [4.738, 3.371, 6.71], [5.105, 9.688, 13.305], [9.848, 1.108, 9.992], [7.131, 2.637, 8.247], [1.788, 3.089, 7.77], [0.45, 1.726, 12.259], [5.706, 2.26, 7.481], [6.842, 6.506, 6.348], [6.168, 4.848, 13.284], [4.357, 0.334, 9.617], [0.402, 0.568, 11.108], [5.64, 5.375, 11.868], [5.598, 6.972, 11.398], [4.123, 4.881, 11.773], [3.41, 8.967, 11.258], [5.932, 6.478, 15.303], [1.779, 0.244, 10.309], [2.994, 1.619, 13.697], [-0.055, 5.275, 11.614], [1.808, 2.898, 6.132], [3.081, 8.616, 6.992], [4.571, 1.665, 14.106], [1.592, 8.834, 24.415], [8.559, 0.496, 20.474], [5.092, 8.832, 24.411], [5.052, 7.756, 20.424], [-0.245, 6.755, 20.292], [8.173, 8.035, 16.488], [3.343, 2.435, 23.977], [1.859, 2.355, 20.061], [3.329, 1.016, 20.308], [8.628, 7.934, 20.604], [1.531, 5.265, 20.792], [3.345, 3.904, 22.586], [6.844, 3.903, 22.595], [5.278, 4.156, 19.07], [1.601, 6.391, 24.36], [2.203, 2.068, 15.002], [-0.158, 3.907, 22.599], [6.842, 2.43, 23.982], [1.584, -0.068, 20.793], [5.078, -0.027, 20.796], [8.592, 6.39, 24.367], [3.334, 6.555, 20.23], [0.005, 1.235, 20.231], [3.433, 7.649, 18.49], [4.753, 2.375, 19.833], [8.471, 5.482, 16.903], [1.596, 3.583, 24.407], [6.846, 1.178, 22.396], [5.024, 9.033, 18.767], [3.35, 6.432, 22.401], [-0.166, 1.181, 22.401], [6.958, 0.701, 14.149], [5.095, 5.022, 22.883], [-0.16, 9.153, 22.602], [6.845, 6.431, 22.405], [8.647, 5.326, 20.691], [3.341, 9.152, 22.595], [8.59, 3.582, 24.415], [8.647, 4.225, 18.567], [1.4, 4.052, 19.14], [3.344, 7.684, 23.988], [1.563, 9.064, 18.708], [-0.158, 7.686, 23.995], [8.592, 5.023, 22.891], [8.783, 2.83, 17.011], [5.093, 1.139, 24.347], [6.842, 7.683, 23.991], [3.341, 1.178, 22.396], [0.13, 0.09, 18.635], [6.844, 9.15, 22.597], [5.094, 6.388, 24.361], [6.872, 6.637, 17.118], [-0.159, 2.435, 23.985], [10.032, 3.024, 19.486], [5.093, 10.266, 22.878], [-0.156, 6.433, 22.41], [8.59, 8.834, 24.419], [1.591, 10.27, 22.884], [5.09, 3.58, 24.408], [6.98, 6.84, 20.427], [1.616, 7.734, 20.294], [8.078, 0.17, 16.362], [-0.065, 5.429, 18.66], [1.59, 1.143, 24.352], [8.59, 10.27, 22.885], [6.638, 1.276, 20.189], [1.595, 5.023, 22.885], [3.318, 10.278, 18.736], [8.588, 1.14, 24.358], [-0.283, 8.0, 18.578], [5.142, 5.22, 20.763], [3.678, 4.433, 14.91], [8.057, 1.885, 15.604], [6.815, 9.116, 15.085], [-0.117, 8.36, 14.685], [3.319, 4.889, 18.959], [6.565, 3.048, 15.404], [6.466, 0.088, 18.662], [7.971, 8.513, 13.28], [0.503, 3.856, 14.144], [2.689, 0.121, 13.152], [8.534, 9.562, 18.374], [1.852, 3.96, 15.491], [7.103, 3.021, 19.279], [-0.216, 7.031, 16.557], [3.278, 7.47, 15.993], [1.514, 3.447, 17.219], [9.749, 8.327, 13.009], [1.596, 8.511, 16.828], [9.162, 2.139, 14.096], [6.85, 7.982, 18.698], [10.01, 6.525, 12.517], [5.411, 4.792, 17.084], [6.901, 5.506, 18.885], [5.528, 4.601, 15.114]]}, "run_times": ["melt and quench of 2 cells with the learned potential PET-MAD, 64 runs (168 atoms): 2,312 to 5,656 s each on 4 vCPUs (AMD EPYC, Intel Xeon).", "r²SCAN relaxation in VASP, 128 runs (168 atoms): 1,260 to 5,704 s each on 16 vCPUs (AMD EPYC, Intel Xeon).", "HSE06 single point in VASP, 4 runs (168 atoms): 2,047 to 4,325 s each on 16 vCPUs (AMD EPYC)."]}